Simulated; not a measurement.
{"reaction": "Si(NMe2)3(OEt) → Si(NMe2)3 + OEt", "what": "Loss of OEt from tris(dimethylamino)(ethoxy)silane as a radical, in the gas", "ligands": {"NMe2": "dimethylamido", "OEt": "ethoxo"}, "about": "Each species is calculated as one uncharged molecule in vacuum, in its lowest form found, whatever its form in a real solid, liquid or vapour. Molecules are chosen to fill series, and some have never been made.", "series": ["Loss of OEt from M(NMe2)3(OEt) as a radical, in the gas", "Loss of X from Si(NMe2)3X as a radical, in the gas", "Loss of OEt from Si(OEt)Z3 as a radical, in the gas"], "method": {"program": "The DFT code, in Gaussian basis sets, with all electrons and scalar relativity (X2C).", "structures": "Shapes, conformers and spins were searched with the learned potential OrbMol-v2. The lowest few of each spin were then relaxed in PBE0-D3(BJ), which also gave the harmonic vibrations. That used x2c-TZVPPall on C and H, and the energies' basis on other atoms.", "energies": "Single points on those structures, each with a search for lower electronic states, in x2c-TZVPPall (quadruple zeta from K on) with added diffuse functions, and with no counterpoise correction. Open shells are unrestricted, and so is a singlet where that lowers it. Each species has the spin that is lowest in ωB97M-V, which is the main method. ωB97M(2) is a double hybrid.", "CCSD(T)": "On restricted Hartree–Fock orbitals, in x2c-TZVPPall, plus MP2's change on going to x2c-QZVPPall with added diffuse functions. Hf to Hg instead have cc-pwCVTZ-PP and cc-pwCVQZ-PP, with core potentials. The valence is correlated, with any shells just under it, and the rest is frozen. It isn't extrapolated to a complete basis.", "thermal_terms": "An ideal gas at 1 bar, of rigid rotors with PBE0-D3(BJ)'s unscaled harmonic vibrations. The entropy of modes under about 100 cm⁻¹ is damped by Grimme's formula. Only one conformer counts, so entropies and free energies of floppy molecules are rough. All the methods share these terms, and the spin–orbit shift.", "charges_and_bond_orders": "Intrinsic charges and spin populations come from the DFT code's own form of intrinsic atomic orbitals, and bond orders are Wiberg–Mayer indices in similar orbitals.", "spin_orbit_coupling": "Only degenerate radicals' first-order lowering is counted, from their PBE0 orbitals, or for a free atom from the DFT code's built-in PBE atom."}, "check_against_measurements": "This reaction counts as unchecked, as the check had too few cases like it. On 36 measured main-group bond enthalpies (nearly all to H, halogens or alkyls, and none of them to Ga or In), ωB97M-V is off by a mean of 10 kJ/mol (3.1%), and passes the marks that were set beforehand.", "check_of_the_search": "Of 139 random reactions that were searched again, with 2.5 times the effort and other random starts, 0 of 263 species and 2 of 32 saddles came out over 4 kJ/mol lower. The largest fall in a barrier was 41 kJ/mol (13%). The reaction enthalpies moved by a mean of 0.1 kJ/mol (0.04%). That leaves out 1 whose repeat hadn't ended.", "products_less_reactants": {"enthalpy_at_298_K_kJ_per_mol": {"ωB97M-V": 511.1, "PBE0-D3(BJ)": 474.4, "r²SCAN-D4": 467.0, "ωB97M(2)": 510.5, "CCSD(T)": 514.3}, "agreement": "The 5 values agree on its sign. They span 47 kJ/mol, or 9% of ωB97M-V's.", "its_parts_kJ_per_mol": {"ωB97M-V electronic energy": 529.4, "spin–orbit shift": 0.0, "PBE0-D3(BJ) zero-point energy": -22.9, "heating to 298 K": 4.5}, "PBE0-D3(BJ)_entropy_at_298_K_J_per_mol_K": 217, "ωB97M-V_Gibbs_energy_at_1_bar_kJ_per_mol": {"298 K": 446, "500 K": 402, "700 K": 358}, "D3(BJ)_dispersion's_part_of_PBE0's_value_kJ_per_mol": 20.8}, "the_broken_bond_in_PBE0-D3(BJ)": {"ligand": "OEt", "distances_Å": {"Si–O": 1.647}, "bond_order": 0.74, "relaxed_force_constant_N_per_m": 439, "ligand's_intrinsic_charge_e": -0.46, "ligand's_Bader_charge_e": -0.83, "electronic_energy_to_part_the_unrelaxed_fragments_kJ_per_mol": 505, "their_relaxation_afterwards_kJ_per_mol": {"the rest": -5, "the ligand": -7}}, "ceilings_on_the_rate": {"method": "A rough ceiling, as no path was searched: the equilibrium constant, times the rate at which the two products would rejoin if every collision of hard spheres 5 Å across did so, and at most kT/h. A barrier to rejoining, a change of spin or the need to line up makes the real rate lower, perhaps by powers of ten. It's the forward rate alone, in the high-pressure limit, so a small molecule at a reactor's pressure can be far slower, and a surface far faster. The rates aren't checked against measurements, and an error of 10 kJ/mol changes one 8-fold at 300 °C. The methods share their entropies, whose error can be tenfold too, and isn't in the spread.", "200 °C": {"log10_of_the_rate_per_s": {"ωB97M-V": -35.2, "PBE0-D3(BJ)": -31.2, "r²SCAN-D4": -30.3, "ωB97M(2)": -35.1, "CCSD(T)": -35.6}, "spread_across_methods_in_powers_of_ten": 5.2, "in_ωB97M-V": {"set_by": "the products' parting", "ΔH_kJ_per_mol": 511, "log10_of_the_prefactor_of_exp(−ΔH/RT)_per_s": 21.2}}, "300 °C": {"log10_of_the_rate_per_s": {"ωB97M-V": -25.4, "PBE0-D3(BJ)": -22.0, "r²SCAN-D4": -21.4, "ωB97M(2)": -25.3, "CCSD(T)": -25.7}, "spread_across_methods_in_powers_of_ten": 4.3, "in_ωB97M-V": {"set_by": "the products' parting", "ΔH_kJ_per_mol": 510, "log10_of_the_prefactor_of_exp(−ΔH/RT)_per_s": 21.1}}, "400 °C": {"log10_of_the_rate_per_s": {"ωB97M-V": -18.5, "PBE0-D3(BJ)": -15.6, "r²SCAN-D4": -15.1, "ωB97M(2)": -18.4, "CCSD(T)": -18.7}, "spread_across_methods_in_powers_of_ten": 3.7, "in_ωB97M-V": {"set_by": "the products' parting", "ΔH_kJ_per_mol": 510, "log10_of_the_prefactor_of_exp(−ΔH/RT)_per_s": 21.1}}}, "species": [{"species": "Si(NMe2)3(OEt)", "name": "tris(dimethylamino)(ethoxy)silane", "formula": "C8H23N3OSi", "spin": "singlet", "starts_relaxed": {"by the learned potential": 40, "by DFT, until clearly higher": 2}, "in_PBE0-D3(BJ)": {"bonds_to_the_centre": [{"ligand": "NMe2", "count": 2, "distances_Å": {"Si–N": 1.708}, "bond_order": 0.82, "relaxed_force_constant_N_per_m": 437, "ligand's_intrinsic_charge_e": -0.36}, {"ligand": "NMe2", "count": 1, "distances_Å": {"Si–N": 1.718}, "bond_order": 0.82, "relaxed_force_constant_N_per_m": 420, "ligand's_intrinsic_charge_e": -0.37}, {"ligand": "OEt", "count": 1, "distances_Å": {"Si–O": 1.647}, "bond_order": 0.74, "relaxed_force_constant_N_per_m": 439, "ligand's_intrinsic_charge_e": -0.46}], "angles_degrees": {"N–Si–N": [105, 111, 115], "N–Si–O": [103, 108, 115]}, "centre's_charge_e": {"intrinsic": 1.56, "Bader": 3.18}, "dipole_moment_D": 0.94, "highest_filled_level_eV": -5.91, "orbital_gap_eV": 5.67, "zero_point_energy_kJ_per_mol": 842.1, "entropy_at_298_K_J_per_mol_K": 572, "strongest_harmonic_infrared_bands_[cm⁻¹,km/mol]": [[1028, 395], [1337, 185], [2968, 197], [2976, 328], [3015, 351]], "atoms_Å": "Si 0.000 0.000 0.000; C 1.314 -2.235 -0.857; N 0.938 -0.873 -1.130; C 1.641 -0.289 -2.242; H 2.373 -2.329 -0.574; H 1.153 -2.872 -1.736; H 0.717 -2.643 -0.040; H 1.471 -0.869 -3.158; H 2.729 -0.258 -2.075; H 1.292 0.727 -2.416; C 2.367 0.548 1.318; N 0.935 0.413 1.380; C 0.372 0.956 2.590; H 2.687 1.601 1.342; H 2.846 0.045 2.167; H 2.751 0.102 0.401; H -0.710 0.824 2.602; H 0.783 0.454 3.477; H 0.584 2.029 2.700; C -1.325 -1.754 1.717; N -1.366 -0.837 0.607; C -2.560 -0.970 -0.190; H -0.387 -1.655 2.262; H -2.149 -1.565 2.418; H -1.417 -2.799 1.386; H -3.457 -0.772 0.412; H -2.546 -0.263 -1.018; H -2.663 -1.982 -0.608; C -0.028 3.518 -0.141; C -1.078 2.442 -0.302; O -0.538 1.278 -0.889; H 0.415 3.763 -1.108; H -0.468 4.426 0.277; H 0.769 3.183 0.524; H -1.537 2.211 0.668; H -1.881 2.794 -0.956"}}, {"species": "Si(NMe2)3", "name": "tris(dimethylamido)silicon", "formula": "C6H18N3Si", "spin": "doublet", "⟨S²⟩_in_ωB97M-V": 0.752, "starts_relaxed": {"by the learned potential": 32, "by DFT, until clearly higher": 1}, "in_PBE0-D3(BJ)": {"bonds_to_the_centre": [{"ligand": "NMe2", "count": 3, "distances_Å": {"Si–N": 1.728}, "bond_order": 0.89, "relaxed_force_constant_N_per_m": 370, "ligand's_intrinsic_charge_e": -0.33}], "angles_degrees": {"N–Si–N": [108, 110]}, "centre's_charge_e": {"intrinsic": 1.02, "Bader": 2.32}, "centre's_intrinsic_spin_population": 0.68, "dipole_moment_D": 0.96, "highest_filled_level_eV": -4.45, "orbital_gap_eV": 3.3, "zero_point_energy_kJ_per_mol": 650.1, "entropy_at_298_K_J_per_mol_K": 510, "strongest_harmonic_infrared_bands_[cm⁻¹,km/mol]": [[1016, 439], [1243, 182], [1325, 171], [2982, 630], [3016, 274]], "atoms_Å": "Si 0.000 0.000 0.000; C -2.294 -1.256 -1.024; N -1.234 -1.208 -0.052; C -1.082 -2.426 0.703; H -3.261 -1.434 -0.537; H -2.355 -0.309 -1.560; H -2.146 -2.060 -1.758; H -0.238 -2.343 1.391; H -0.901 -3.293 0.054; H -1.980 -2.638 1.297; C 0.064 0.941 -2.590; N -0.280 1.191 -1.214; C -0.769 2.521 -0.964; H -0.813 1.019 -3.247; H 0.477 -0.064 -2.700; H 0.816 1.653 -2.955; H -0.973 2.652 0.098; H -1.700 2.715 -1.516; H -0.042 3.284 -1.272; C 1.098 1.516 2.009; N -0.021 0.727 1.562; C -1.047 0.552 2.556; H 1.855 1.578 1.225; H 1.572 1.080 2.899; H 0.791 2.539 2.265; H -0.662 0.051 3.454; H -1.862 -0.047 2.151; H -1.459 1.520 2.874"}}, {"species": "OEt", "name": "ethoxyl radical", "formula": "C2H5O", "smiles": "CC[O]", "spin": "doublet", "⟨S²⟩_in_ωB97M-V": 0.754}], "run_times": ["search over shapes, conformers and spins, with the learned potential OrbMol-v2, 3 runs (8 to 36 atoms): 22 to 253 s each on 4 vCPUs (AMD EPYC).", "PBE0-D3(BJ) relaxations and vibrations, in the DFT code, 2 runs (28 to 36 atoms): 95 to 259 s each on 16 vCPUs (AMD EPYC).", "single points in four functionals, with PBE0's charges and bond orders, in the DFT code, 2 runs (28 to 36 atoms): 55 to 210 s each on 16 vCPUs (AMD EPYC).", "PBE0-D3(BJ) relaxations and vibrations, in the DFT code (8 atoms): 45 s on 4 vCPUs (AMD EPYC).", "single points in four functionals, with PBE0's charges and bond orders, in the DFT code (8 atoms): 31 s on 4 vCPUs (AMD EPYC).", "CCSD(T) in a triple-zeta basis, and MP2 in a quadruple-zeta one, in the DFT code, 2 runs (28 to 36 atoms): 60 to 70 s each on one H200.", "CCSD(T) in a triple-zeta basis, and MP2 in a quadruple-zeta one, in the DFT code (8 atoms): 27 s on 8 vCPUs (AMD EPYC).", "PBE0-D3(BJ) single points of the two unrelaxed fragments, in the DFT code (28 atoms): 12 s on 8 vCPUs (AMD EPYC)."]}